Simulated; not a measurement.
{"material": "amorphous Zn₃₈In₃₃Sn₂₉ oxide", "family": "amorphous oxide semiconductors", "design": {"base": "Zn", "second": "In", "second_percent": 33, "third": "Sn", "third_percent": 29, "fourth": null, "fourth_percent": 0}, "nominal_atomic_percent": {"In": 13.44, "O": 59.27, "Sn": 11.81, "Zn": 15.48}, "method": "One cell of this glass, which learned potentials quenched from the melt and DFT then relaxed. One cell's values scatter about the glass's. Springs kept the hot anions from pairing. So fast a quench leaves more disorder than a real glass has, and the composition may really crystallise or unmix. VASP then calculated the cells in r²SCAN+rVV10 at one k-point, without spin. A cell counts as relaxed if no force is over 0.15 eV/Å. A learned potential proposes how the ions follow a strain or a field, and directions in which it slides are pinned. That can leave one cell's modulus a fifth too high. The moduli are Voigt's averages, an upper bound. Neighbours are counted within 1.32 times the cation's usual distance to its three nearest anions, and their means are over the cations. The mean bond length averages each kind of bond's median. The formation energy is from the elements' crystals and molecules, whose runs had their own cutoff and k-meshes, with no correction. The electrons' responses are plain r²SCAN's. The spectrum is of independent electrons on a finer mesh, with the empty bands raised by HSE06's shift. Tauc's line is fitted where α is 30,000 to 200,000 per cm, and no gap is given where it ends well below the cells' lowest transitions. The index is at 633 nm, from ε∞ in a finite field, with that spectrum's dispersion.", "check_against_measurements": {"summary": "Against measurements on dense films and bulk glasses of oxides and oxynitrides, this method's mean error, and its root-mean-square error in a change, were: density 1% low and 5% (45 cases); Young's modulus 18% low and 21% (29 cases); index 1% high and 3% (34 cases); dielectric constant κ 3% low and 37% (76 cases); Tauc gap 13% low and 23% (31 cases, and 1 with no value). Over amorphous materials of all sorts, they were 1% high and 2% for 50 bond lengths, and 1% high and 13% for 53 coordination numbers. No formation energy or thermal conductivity was compared.", "properties": {"density": {"bar": "met", "least_change_taken_as_resolved": "12%"}, "Young's modulus": {"bar": "missed, with an error in a change of 21% (23% among films), against a bar of 11% and 64% for predicting no change", "least_change_taken_as_resolved": "26%"}, "refractive index": {"bar": "missed, with an error in a change of 4.1% among films, against a bar of 3.5% and 19% for predicting no change", "least_change_taken_as_resolved": "7%"}, "dielectric constant κ": {"bar": "missed, with an error in a change of 37% (45% among films), against a bar of 15% and 90% for predicting no change", "least_change_taken_as_resolved": "57%"}, "mean bond length": {"bar": "missed, with an error in a change of 2.7% among films, against a bar of 2% and 22% for predicting no change", "least_change_taken_as_resolved": "4%"}, "mean coordination number": {"bar": "missed, with an error in a change of 13% (15% among films), against a bar of 10% and 69% for predicting no change", "least_change_taken_as_resolved": "17%"}}}, "atoms_in_the_cell": {"In": 12, "O": 57, "Sn": 12, "Zn": 15}, "density_g_per_cm3": 6.36, "youngs_modulus_gpa": 118.683, "mean_coordination": 5.154, "mean_bond_length_angstrom": 2.08, "formation_energy_ev_per_atom": -1.702, "bulk_modulus_gpa": 120.106, "shear_modulus_gpa": 44.44, "failures": [], "structure_from_the_learned_potential": {"cubic_cell_side_angstrom": 10.714, "positions_angstrom": {"In": [[10.702, 1.896, 4.137], [9.586, 8.206, 7.352], [3.249, 9.88, 2.634], [4.482, 6.415, 2.483], [6.393, 9.581, 2.772], [6.594, 5.846, 8.425], [2.43, 4.204, 3.322], [7.341, 1.401, 5.229], [1.906, 7.721, 4.658], [10.284, 3.787, 1.566], [7.656, 6.359, 1.805], [7.872, 8.787, 10.334]], "O": [[2.19, 4.566, 8.84], [9.821, 9.388, 2.123], [10.591, 7.451, 3.985], [9.466, 10.291, 10.169], [1.63, 1.658, 9.979], [8.47, 8.199, 5.652], [4.883, 6.988, 8.69], [1.824, 3.94, 1.295], [9.074, 7.294, 0.406], [4.431, 3.318, 6.988], [5.091, 0.31, 3.747], [3.197, 0.356, 7.005], [10.608, 10.557, 4.684], [7.289, 10.375, 1.052], [5.702, 8.49, 5.976], [8.384, 5.393, 5.334], [4.719, 8.402, 3.031], [9.679, 5.713, 2.325], [0.733, 0.113, 8.028], [1.446, 1.803, 5.596], [2.98, 1.263, 2.419], [3.741, 6.434, 0.456], [10.68, 4.515, 10.346], [5.891, 5.814, 6.35], [8.465, 4.878, 8.563], [4.363, 9.939, 0.677], [0.079, 1.616, 2.066], [9.145, 2.416, 5.351], [4.451, 1.308, 9.333], [0.084, 4.714, 6.241], [7.719, 7.957, 3.271], [6.039, 9.574, 9.327], [2.809, 9.665, 4.823], [6.265, 7.612, 0.629], [5.998, 0.607, 6.655], [3.834, 3.182, 4.477], [8.718, 2.488, 0.863], [0.181, 6.915, 8.306], [1.822, 8.393, 2.512], [5.711, 2.042, 1.163], [8.641, 10.18, 7.333], [7.136, 4.597, 0.891], [2.928, 9.055, 9.206], [7.244, 1.515, 9.273], [0.764, 8.688, 6.413], [4.356, 4.136, 2.065], [0.399, 3.911, 3.608], [2.61, 6.875, 6.593], [7.082, 3.148, 6.684], [2.914, 6.096, 3.824], [7.834, 7.688, 8.456], [5.929, 3.952, 9.301], [6.5, 2.807, 3.82], [0.991, 7.04, 0.178], [9.826, 2.598, 8.24], [7.901, 10.623, 3.91], [6.221, 5.832, 3.507]], "Sn": [[9.306, 9.165, 4.069], [2.67, 0.326, 8.946], [5.862, 0.497, 10.582], [9.002, 3.952, 6.719], [9.503, 0.693, 8.575], [0.039, 7.621, 1.808], [5.762, 2.285, 8.007], [7.019, 6.917, 5.027], [1.387, 10.565, 6.056], [4.608, 8.189, 10.255], [4.718, 2.174, 2.953], [2.014, 5.407, 10.632]], "Zn": [[7.341, 3.042, 2.095], [9.358, 0.473, 1.23], [1.787, 1.867, 1.12], [5.257, 4.05, 0.38], [7.936, 3.448, 9.98], [4.457, 7.148, 6.78], [9.776, 6.122, 9.693], [5.567, 4.068, 5.434], [3.097, 2.383, 6.166], [1.777, 8.046, 8.043], [4.619, 10.195, 5.585], [6.74, 9.475, 7.421], [1.398, 5.499, 7.31], [10.087, 5.506, 4.37], [0.765, 3.198, 9.091]]}}, "structure_relaxed_by_dft": {"cubic_cell_side_angstrom": 10.702, "positions_angstrom": {"In": [[10.685, 1.888, 4.124], [9.583, 8.203, 7.354], [3.251, 9.881, 2.645], [4.479, 6.402, 2.483], [6.385, 9.555, 2.767], [6.575, 5.838, 8.421], [2.426, 4.18, 3.319], [7.332, 1.387, 5.231], [1.904, 7.717, 4.649], [10.274, 3.783, 1.556], [7.658, 6.347, 1.81], [7.868, 8.776, 10.325]], "O": [[2.213, 4.558, 8.824], [9.791, 9.372, 2.117], [10.583, 7.439, 3.979], [9.453, 10.278, 10.149], [1.633, 1.665, 9.963], [8.475, 8.171, 5.652], [4.876, 6.999, 8.678], [1.822, 3.94, 1.292], [9.071, 7.283, 0.399], [4.42, 3.323, 6.987], [5.086, 0.307, 3.737], [3.192, 0.352, 7.001], [10.596, 10.542, 4.68], [7.288, 10.366, 1.054], [5.709, 8.482, 5.962], [8.381, 5.385, 5.327], [4.704, 8.384, 3.05], [9.679, 5.705, 2.312], [0.723, 0.131, 8.015], [1.442, 1.804, 5.582], [2.97, 1.278, 2.435], [3.742, 6.428, 0.453], [10.671, 4.511, 10.325], [5.887, 5.805, 6.354], [8.448, 4.871, 8.55], [4.358, 9.935, 0.693], [0.082, 1.601, 2.058], [9.136, 2.397, 5.352], [4.445, 1.301, 9.322], [0.084, 4.699, 6.24], [7.71, 7.935, 3.271], [6.028, 9.563, 9.325], [2.806, 9.659, 4.821], [6.259, 7.608, 0.646], [5.978, 0.607, 6.655], [3.839, 3.179, 4.479], [8.714, 2.488, 0.855], [0.189, 6.9, 8.298], [1.805, 8.421, 2.507], [5.707, 2.047, 1.161], [8.626, 10.18, 7.298], [7.132, 4.601, 0.881], [2.915, 9.047, 9.216], [7.239, 1.517, 9.261], [0.769, 8.679, 6.419], [4.349, 4.135, 2.066], [0.392, 3.901, 3.601], [2.612, 6.862, 6.567], [7.072, 3.142, 6.682], [2.871, 6.092, 3.782], [7.826, 7.68, 8.448], [5.906, 3.954, 9.291], [6.505, 2.794, 3.813], [1.016, 7.043, 0.186], [9.813, 2.6, 8.22], [7.885, 10.597, 3.912], [6.206, 5.808, 3.517]], "Sn": [[9.296, 9.149, 4.07], [2.665, 0.327, 8.934], [5.859, 0.502, 10.573], [8.986, 3.944, 6.709], [9.48, 0.696, 8.557], [0.042, 7.619, 1.8], [5.749, 2.288, 8.0], [7.011, 6.905, 5.028], [1.385, 10.556, 6.05], [4.598, 8.184, 10.255], [4.719, 2.174, 2.953], [2.017, 5.398, 10.613]], "Zn": [[7.336, 3.042, 2.086], [9.34, 0.474, 1.231], [1.792, 1.862, 1.114], [5.246, 4.052, 0.38], [7.93, 3.451, 9.965], [4.455, 7.147, 6.765], [9.748, 6.104, 9.667], [5.565, 4.069, 5.41], [3.083, 2.395, 6.168], [1.794, 8.024, 8.036], [4.613, 10.188, 5.58], [6.727, 9.46, 7.422], [1.409, 5.484, 7.297], [10.088, 5.495, 4.371], [0.762, 3.2, 9.062]]}}, "run_times": ["melt and quench on the learned potential PET-MAD-S 1.6 (with VASP's single points, to correct its pressure), 6 runs (96 to 103 atoms): 3,799 to 5,971 s each on 16 vCPUs (AMD EPYC, Intel Xeon).", "r²SCAN+rVV10 relaxation in VASP, 6 runs (96 to 103 atoms): 683 to 4,742 s each on 16 vCPUs (AMD EPYC, Intel Xeon).", "r²SCAN response to a field in VASP, 4 runs (103 atoms): 1,799 to 6,760 s each on 16 vCPUs (AMD EPYC, Intel Xeon).", "r²SCAN+rVV10 force constants in VASP, 4 runs (103 atoms): 1,591 to 2,545 s each on 16 vCPUs (AMD EPYC).", "r²SCAN+rVV10 elastic constants in VASP, 6 runs (96 to 103 atoms): 2,400 to 4,955 s each on 16 vCPUs (AMD EPYC, Intel Xeon).", "HSE06 levels in VASP, 4 runs (103 atoms): 438 to 547 s each on 16 vCPUs (AMD EPYC, Intel Xeon).", "r²SCAN optical spectrum in VASP, 4 runs (103 atoms): 1,211 to 2,546 s each on 16 vCPUs (AMD EPYC, Intel Xeon)."]}